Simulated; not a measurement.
{"formula": "Ba2Ta15O32", "space_group": "R-3", "property": "a calculation that gave no result", "of": {"calculation": "a metal's optical spectrum", "settings": {"wavelength": 633, "thickness": 10, "windows": true}}, "method": {"name": "a metal's optical spectrum, for the crystal as relaxed in r²SCAN", "program": "dft"}, "structure": {"cell": {"a": 7.8, "c": 35.606}, "sites": [["Ba", "6c", 0, 0, 0.3603], ["Ta", "3a", 0, 0, 0], ["Ta", "6c", 0, 0, 0.1389], ["Ta", "18f", 0.0234, 0.2147, 0.5324], ["Ta", "18f", 0.0695, 0.4743, 0.401], ["O", "6c", 0, 0, 0.2377], ["O", "18f", 0.0105, 0.2147, 0.0317], ["O", "18f", 0.0298, 0.2353, 0.4314], ["O", "18f", 0.0589, 0.2338, 0.293], ["O", "18f", 0.0599, 0.2363, 0.8958], ["O", "18f", 0.0723, 0.2381, 0.1668]], "relaxed_in": "r²SCAN", "starting_structure": "a measured one from the Crystallography Open Database"}, "ground_state": {"method": "r²SCAN", "program": "dft", "energy_above_hull_meV_per_atom": 0, "magnetic_order": "none"}, "notes_on_the_results": {"notes": ["It was stopped before it finished.", "The remaining notes are on the crystal's structure and ground state.", "The ground state's Fermi level lies less than 0.1 eV above a gap of about 1.4 eV, with 1 electron between them for every 49 atoms."]}, "run_times": {"this_calculation": ["r²SCAN single point with independent-particle optics, unfinished (49 atoms, 108 k-points, 281 empty bands): 5.0 h on 16 vCPUs (Intel Xeon)."]}}